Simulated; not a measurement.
{"formula": "CaMnRhAs2", "space_group": "I-4m2", "property": "magnetocrystalline anisotropy and orbital moments", "method": {"name": "r²SCAN with spin–orbit coupling, in the projected form, by second variation, summed by tetrahedra", "program": "dft", "known_error": "On 20 ferromagnetic metals in our tests, given their measured structures and orders, it had the measured easy direction for 16 and the anisotropy constant within a factor of two for 10, but another order can reverse its sign. r²SCAN has no unique form for spins that can tilt. On 60 random magnets with small cells, in the DFT code but with smearing, older PAW data and coarser k-meshes, the spin–orbit part in its multicollinear form, which we trust less, differed from the projected form's by a median of 21%, and had the other sign for 6. In the projected form, second variation came within 10% of self-consistent runs for 56 of the 58 of those that had both."}, "notes": ["In the calculated order, spins are opposed in half of the Mn–Mn pairs at 4.02 Å and in all at 5.68 Å. The real crystal's pattern can be another.", "The anisotropy is for 0 K, and includes the dipolar energy. We haven't tested the orbital moments against measurements.", "The remaining notes are on the crystal's structure and ground state.", "r²SCAN can give a metal moments that are too large, or that the real one lacks, and can choose the wrong order."], "caution": "The crystal's structure or ground state is in some doubt; see the notes after the results.", "values": {"anisotropy_constant_MJ_per_m3": 0.46, "anisotropy_energy_meV_per_magnetic_atom": 0.27, "easy_axis": "[−0.63 0 1]", "hard_axis": "b", "direction_is_clear_of_the_k_point_error": true, "orbital_moments_μB": {"spins along [−0.63 0 1]": {"Mn": 0.016, "As": 0.003}, "spins along [1 0 0.08]": {"Mn": 0.02, "As": 0.003}}}, "structure": {"cell": {"a": 4.016, "c": 11.608}, "sites": [["Ca", "2a", 0, 0, 0], ["Mn", "2c", 0, 0.5, 0.25], ["Rh", "2d", 0, 0.5, 0.75], ["As", "4e", 0, 0, 0.3765]], "relaxed_in": "r²SCAN", "starting_structure": "a calculated one from the Alexandria database"}, "ground_state": {"method": "r²SCAN", "program": "dft", "energy_above_hull_meV_per_atom": 97, "magnetic_order": "antiferromagnetic"}, "notes_on_the_results": {"notes": ["Spin–orbit coupling is added to the collinear state by second variation. In r²SCAN the spin moments within atomic spheres are Mn ±3.63; As ±0.06 and 0.00 μB.", "The easiest direction is [−0.63 0 1]. Spins along [1 0 0.08] cost 0.270 meV per magnetic atom more, and along b, the hardest, 0.410. The barrier between the first two is K = 0.46 MJ/m³, to within about 0.06 from the k-points and how they are summed. The order has less symmetry than the crystal, and this is for the domain whose spins are reversed by the shortest step along a and kept by that along b.", "In meV per magnetic atom, the energy along [1 0 0.08] less that along [−0.63 0 1] is made of +0.211 from spin–orbit coupling in second variation with smearing, +0.020 from removing the smearing and +0.039 from the dipolar fields between the atoms (without a sample's shape). Half the change in each element's spin–orbit energy is Ca +0.000, Mn +0.178, Rh +0.064, As −0.036. That splits what two elements cause together equally between them, and would add up to the first part if second order were exact.", "Orbital moments are means over a site's atoms, projected on orthogonalised (Löwdin) atomic orbitals, in second variation, and positive where parallel to the atom's spin.", "The dipolar part is summed over the spin density of the run without spin–orbit coupling. It leaves out each atom's field on itself, taking an atom to be all the points that lie nearest to it. With touching spheres as the atoms, it would be +0.041 meV per magnetic atom, in place of +0.039.", "In its projected form, r²SCAN sees the spin density only along the direction that is being tested, so a tilt of the spins away from that direction has no exchange field.", "The finest k-mesh has 1,800 points. The directions' energies are summed on it by tetrahedra, which have no smearing but converge more slowly with the k-mesh. The density, the spin and orbital moments and the elements' shares have a Gaussian smearing of 0.1 eV. The PAW data and the cutoff, of 528 eV, are the defaults of the DFT code.", "The remaining notes are on the crystal's structure and ground state.", "In its magnetic order, a distortion strains the crystal by up to 0.4% and shifts atoms by up to 0.02 Å, which is averaged out in the structure that is given."]}, "run_times": {"this_property": ["r²SCAN single point (10 atoms, 225 k-points, spin-polarised): 39 s on 8 vCPUs (Intel Xeon).", "NumPy and SciPy, dipolar sum over the spin density: 4 s on 8 vCPUs (Intel Xeon).", "r²SCAN single point with force-theorem magnetic anisotropy, continued from the converged state (10 atoms, 225 k-points, 1,800-point k-mesh for the non-self-consistent bands, spin-polarised): 7.2 min on 8 vCPUs (Intel Xeon).", "Together these used 63 vCPU-minutes."]}}